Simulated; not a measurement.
{"formula": "La3Sc2Ge3", "space_group": "P6_3/mcm", "property": "orbital make-up of the electronic states", "method": {"name": "r²SCAN, with Löwdin's projections of the states", "program": "our DFT code", "known_error": "In our tests on 61 crystals, our DFT code and VASP agreed within 0.05 eV on a centre and 1 point on a share nine times in ten, but another choice of orbitals often changes a share by 10 to 60% of itself, and typically moves a centre by 0.1 eV, or by 0.3 for an early metal's d and 0.7 for a metal's p."}, "notes": ["Our DFT code projects the states on free atoms' orbitals, made orthogonal by Löwdin's method, and our own script averages over energy, so counts and shares are approximate.", "A shell's centre is the mean energy of the middle 80% of its filled states, over all its element's atoms, and its marks are the means around their 10% and 90% points. Its count includes its share of the bonds, so a formally empty shell has one too.", "Energies are from the Fermi level, and states are counted down to −12 eV, or −17 for La 5d, Sc 3d, Ge 4s and Ge 4p. A shell may have gaps between its marks, so its centre is a mean and needn't be a level. Weight in a distant band can pull a mark far out, and the centre too.", "Densities of states are of both spins, and are converged to about 5%, except beside narrow peaks and in dips. Those at the Fermi level are averaged over about 0.1 eV, so beside a steep edge they take in its tail.", "The rest of the states lies in shells that aren't named, such as most elements' outer s, or in no orbital, as between the atoms. Most metals' empty p shells aren't projected on, so their neighbours' counts and shares take in part of that weight.", "The d shells of La and Sc are wide enough to take in part of the neighbours' states, so their weight in the filled states and at the Fermi level can be too high.", "The f shell of La is empty in the free atom, so its count is mixed in from other states, and its weight in the filled states and at the Fermi level depends much on the projection.", "The remaining notes are on the crystal's structure and ground state.", "r²SCAN can give a metal moments that are too large, or that the real one lacks, and can choose the wrong order."], "caution": "The crystal's structure or ground state is in some doubt; see the notes after the results.", "structure": {"cell": {"a": 8.766, "c": 6.329}, "sites": [["La", "6g", 0.2628, 0, 0.25], ["Sc", "4d", "1/3", "2/3", 0], ["Ge", "6g", 0.6081, 0, 0.25]], "relaxed_in": "r²SCAN", "starting_structure": "a calculated one from the Alexandria database"}, "values": {"filled_shells": {"La 5d": {"electrons_per_atom": 2.2, "centre_eV": -1.87, "lower_mark_eV": -6.2, "upper_mark_eV": -0.4}, "La 4f": {"electrons_per_atom": 0.1, "centre_eV": -1.39, "lower_mark_eV": -4.0, "upper_mark_eV": -0.4}, "Sc 3d": {"electrons_per_atom": 1.7, "centre_eV": -1.35, "lower_mark_eV": -4.4, "upper_mark_eV": -0.2}, "Ge 4s": {"electrons_per_atom": 1.4, "centre_eV": -8.03, "lower_mark_eV": -8.6, "upper_mark_eV": -6.9}, "Ge 4p": {"electrons_per_atom": 3.1, "centre_eV": -1.94, "lower_mark_eV": -3.3, "upper_mark_eV": -0.8}}, "states_at_the_fermi_level_per_eV_per_atom": 0.6, "mean_states_per_eV_per_atom_in_ranges_from_the_fermi_level": {"−1.5 to 0 eV": 0.77, "−0.3 to 0 eV": 0.54, "0 to 0.3 eV": 0.74, "0 to 1.5 eV": 0.96}, "shares_at_the_fermi_level_percent": {"Sc 3d": 45, "La 5d": 37, "Ge 4p": 6, "La 4f": 3, "the rest": 7}, "states_at_the_fermi_level_per_eV_per_atom_of_its_element": {"La 5d": 0.6, "La 4f": 0.052, "Sc 3d": 1.1, "Ge 4s": 0.006, "Ge 4p": 0.1}}, "ground_state": {"method": "r²SCAN", "program": "our DFT code", "energy_above_hull_meV_per_atom": 114, "magnetic_order": "ferromagnetic", "kind_of_order_is_decided_in_this_method": false}, "notes_on_the_results": {"notes": ["Within 1.5 eV of the Fermi level the density of states, per eV and atom and averaged over about 0.1 eV, is highest (1.33) at the upper end of that range. Within 1.5 eV of the Fermi level it is lowest (0.45) at −0.65 eV.", "The remaining notes are on the crystal's structure and ground state.", "The magnetic order is undecided, since the lowest states are too close to rank with confidence."]}, "run_times": {"this_property": ["Our DFT code, r²SCAN single point with density of states (16 atoms, 150 k-points, 891-point k-mesh for the density of states, spin-polarised): 99 s on 16 vCPUs (Intel Xeon)."]}}